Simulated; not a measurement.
{"formula": "YScO3", "space_group": "P6_3cm", "property": "point defect", "of": {"defect": "Co on Sc's site"}, "method": {"name": "HSE06 supercell at one k-point, with the atoms held where r²SCAN left them after a search in PBEsol, and corrected for its size", "program": "VASP 6.6.1, with our DFT code for the band gap and the permittivities, and pydefect 0.10.1 for the correction", "known_error": "Twelve levels of V to Ni in five semiconductors, none an oxide or halide, lay 0.2 eV too near the valence band on average and up to 0.75."}, "notes": ["Charges from +2 to −2 were calculated, in a supercell of 90 atoms whose images lie 10.7 Å apart. There, at one mean-value k-point, away from Γ, VASP relaxed 29 defect structures with PBEsol, and then, with r²SCAN, the best at each charge that the defect held. A relaxation stops, often at its first step in the second functional, once it is predicted to gain under 4 meV more in the first or 8 meV in the second, and that gain is counted. One that runs out of steps may have up to 50 meV left. The size correction (after Kumagai and Oba) uses a static permittivity of 13.2 to 19.0 by axis.", "VASP then ran HSE06 on five of the defect's structures and on the perfect cell, with the atoms held. Those are the states that were stable in r²SCAN or might become so, with any other spin that lay lowest in PBEsol but that neither of the two could hold, and the hybrid hasn't tested any other charge. The valence-band top is the perfect cell's highest level, moved by r²SCAN's step from its k-point to the true top, and the gap of 4.9 eV is HSE06's by our DFT code.", "Where Co has a partly filled d or f shell, its levels are less sure, since its structures and spins come from semilocal functionals, and a hybrid too can misplace such a shell.", "An electron that might trap itself beside it wasn't sought. Only the nearest neighbours are listed, so longer bonds may be left out.", "The remaining notes are on the crystal's structure and ground state.", "The gap in r²SCAN is typically 20 to 30% too narrow, by our tests."], "caution": "Some of these results are doubtful; see the notes after them.", "values": {"host_band_gap_eV": 4.88, "stable_charges": [1, 0, -1], "transition_levels": [{"charges": "+1/0", "above_valence_band_eV": 0.68, "below_conduction_band_eV": 4.19}, {"charges": "0/-1", "above_valence_band_eV": 1.81, "below_conduction_band_eV": 3.07}]}, "structure": {"cell": {"a": 6.168, "c": 12.178}, "sites": [["Y", "2a", 0, 0, 0], ["Y", "4b", "1/3", "2/3", 0.0382], ["Sc", "6c", 0.3337, 0, 0.2726], ["O", "2a", 0, 0, 0.2979], ["O", "4b", "1/3", "2/3", 0.2532], ["O", "6c", 0.3081, 0, 0.105], ["O", "6c", 0.3588, 0, 0.4392]], "relaxed_in": "r²SCAN", "starting_structure": "a calculated one from the Materials Project"}, "ground_state": {"method": "r²SCAN", "program": "our DFT code", "energy_above_hull_meV_per_atom": 24, "magnetic_order": "none"}, "notes_on_the_results": {"notes": ["As the Fermi level rises through the gap, the defect's charge goes from +1 to 0, then −1. (+1/0) lies 0.68 eV above the valence-band top and 4.19 eV below the conduction-band bottom. (0/−1) lies 1.81 eV above the valence-band top and 3.07 eV below the conduction-band bottom.", "Counting from the valence-band top, the study from r²SCAN's energies, in the same gap, has (+2/+1) at 0.68 eV; (+1/0) at 1.28 eV; (0/−1) at 2.23 eV; (−1/−2) at 4.61 eV.", "At a charge of 0, with four unpaired electrons and 81% of the atoms' spin on one Co, it has 5 O at 1.83 to 2.14 Å, where Sc had 5 O at 2.03 to 2.08 Å. At a charge of −1, with three unpaired electrons and 93% of the atoms' spin on one Co, it has 5 O at 1.92 to 2.16 Å, where Sc had 5 O at 2.03 to 2.08 Å. At a charge of +1, with three unpaired electrons and 84% of the atoms' spin on one Co, it has 5 O at 1.80 to 1.96 Å, where Sc had 5 O at 2.03 to 2.08 Å.", "At a charge of +2, HSE06 leaves a force of 1.0 eV/Å, net of any in the perfect cell, on an atom of a localised state that misses being stable by 0.10 eV, so that state might gain up to some tenths of an eV by relaxing.", "In r²SCAN another spin lay about as low at a charge of 0. The hybrid may not have been run with that spin, so such a charge may be more stable than it seems here.", "HSE06 often makes so wide a gap too narrow, by a few tenths of an eV or, in the widest, by over 2 eV, so levels may lie further from one edge or both than is given, and one just inside the true gap may be missed.", "The remaining notes are on the crystal's structure and ground state.", "Another structure of this formula, one from the Materials Project in space group Pnma, lies 9 meV per atom below the crystal."]}, "run_times": {"this_property": ["Our DFT code, r²SCAN single point (30 atoms, 32 k-points): 16 s on 4 vCPUs (AMD EPYC).", "Our DFT code, HSE06 single point with band energies (30 atoms, 18 k-points, bands at 1 k-point): 80 s on 16 vCPUs (AMD EPYC).", "Our DFT code, r²SCAN single point with band energies (30 atoms, 75 k-points, bands at 4 k-points): 20 s on 4 vCPUs (AMD EPYC).", "Our DFT code, r²SCAN DFPT Γ-point phonons, permittivity and Born charges with their ground state (30 atoms, 32 k-points, further k-points of its own for the field's response): 98 s on 16 vCPUs (AMD EPYC).", "pydefect, finite-size charge corrections, 32 runs: 2 to 3 s each on 4 vCPUs, summing to 75 s.", "Its runs, timed or not, include those on the perfect crystal, and the semilocal search for the defect's structures."]}}